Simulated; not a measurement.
{"formula": "NbMnB4", "space_group": "Pbam", "property": "relaxed structure and formation energy", "method": {"name": "r²SCAN", "program": "dft", "known_error": "On magnetic metals in our tests, it missed measured formation enthalpies by 0.08 eV per atom and volumes by 2% on average. Its competing phases and elements may have used any of our builds. Put on one zero, their energies agreed within 0.13 meV per atom in nine of ten, but about one magnetic run in fifty ended in another state."}, "notes": ["A learned potential took the relaxation's first steps, and DFT finished it. No distortion of lower symmetry was looked for, except any that an order of spins or orbitals brings, so the crystal may be unstable against one.", "The hull is built from a list of measured and predicted phases of these elements, in the same method. Most of those were relaxed by a learned potential and then loosely by DFT, which in a few left the potential's cell as it was.", "In our tests the cohesive energies of 22 transition metals missed by 0.4 eV per atom on average, and a compound carries its elements' errors in proportion.", "The states at the Fermi level are averaged over about 0.1 eV.", "A label such as B1 counts that element's sites, in the structure's order.", "The formation energy is relative to bcc Nb, antiferromagnetic δ-Mn (lower in r²SCAN than its usual form) and α-rhombohedral B.", "Our list of phases has no other structure of this formula, so none was compared.", "r²SCAN can give a metal moments that are too large, or that the real one lacks, and can choose the wrong order."], "caution": "Some of these results are doubtful; see the notes after them.", "structure": {"cell": {"a": 5.728, "b": 11.202, "c": 3.175}, "sites": [["Nb", "4g", 0.1356, 0.1534, 0], ["Mn", "4g", 0.1346, 0.4107, 0], ["B", "4h", 0.0224, 0.694, 0.5], ["B", "4h", 0.118, 0.5483, 0.5], ["B", "4h", 0.1298, 0.9669, 0.5], ["B", "4h", 0.205, 0.8115, 0.5]], "relaxed_in": "r²SCAN", "before_relaxation": {"source": "a calculated one from the Alexandria database", "space_group": "Pbam", "cell": {"a": 5.719, "b": 11.107, "c": 3.205}, "sites": [["Nb", "4g", 0.1304, 0.1516, 0], ["Mn", "4g", 0.133, 0.4106, 0], ["B", "4h", 0.0217, 0.6946, 0.5], ["B", "4h", 0.1163, 0.5481, 0.5], ["B", "4h", 0.1313, 0.9671, 0.5], ["B", "4h", 0.2086, 0.8126, 0.5]]}}, "values": {"formation_energy_eV_per_atom": -0.445, "energy_above_hull_meV_per_atom": 126, "cohesive_energy_eV_per_atom": 6.18, "band_gap_eV": 0.0, "states_at_fermi_level_per_eV_per_atom": 0.31, "unenhanced_sommerfeld_coefficient_mJ_per_K2_per_mol_of_atoms": 0.72, "density_g_per_cm3": 6.23, "volume_Å3_per_atom": 8.49, "magnetic_order": "antiferromagnetic", "kind_of_order_is_decided_in_this_method": true, "net_moment_μB_per_formula_unit": 0.0, "dimensions_of_bonding": 3, "is_polar": false, "nearest_neighbours_Å": {"B–B": 1.66, "Mn–B": 2.14, "Nb–B": 2.43}, "neighbours": {"Nb": "14 B at 2.43 to 2.62 Å, 4 Mn at 2.88 to 3.02 Å and 2 Nb at 3.18 Å", "Mn": "10 B at 2.14 to 2.21 Å, 1 Mn at 2.53 Å and 4 Nb at 2.88 to 3.02 Å", "B1": "3 B (1 at 1.68, 1 at 1.72 and 1 at 1.82 Å), 2 Mn at 2.17 Å and 4 Nb (2 at 2.50 and 2 at 2.56 Å)", "B2": "3 B (1 at 1.71, 1 at 1.72 and 1 at 1.73 Å), 4 Mn (2 at 2.20 and 2 at 2.21 Å) and 2 Nb at 2.43 Å", "B3": "3 B (1 at 1.66, 1 at 1.71 and 1 at 1.79 Å), 2 Mn at 2.18 Å and 4 Nb (2 at 2.58 and 2 at 2.62 Å)", "B4": "3 B (1 at 1.68, 1 at 1.79 and 1 at 1.82 Å), 2 Mn at 2.14 Å and 4 Nb at 2.55 Å"}, "lowest_mixture_of_other_formulas": [{"formula": "Nb5B12", "space_group": "R-3m", "share_of_atoms": 0.567, "formation_energy_eV_per_atom": -0.719, "structure_is_from": "our own calculations"}, {"formula": "MnB", "space_group": "Pnma", "share_of_atoms": 0.267, "formation_energy_eV_per_atom": -0.468, "structure_is_from": "the Materials Project"}, {"formula": "MnB4", "space_group": "Pnnm", "share_of_atoms": 0.167, "formation_energy_eV_per_atom": -0.236, "structure_is_from": "the Materials Project"}], "energy_above_that_mixture_meV_per_atom": 126}, "notes_on_the_results": {"notes": ["Against the structure on which the magnetic orders were first compared, the lowest one's relaxation strains the crystal by up to 1.4%."]}, "run_times": {"relaxation_and_ground_state": ["The learned potential PET-OMat, first guess at the structure, which DFT may not use (24 atoms): 11 s on 4 vCPUs (Intel Xeon).", "r²SCAN single point (24 atoms, 40 k-points, spin-polarised): 25 s on 4 vCPUs (Intel Xeon).", "r²SCAN single point, 26 runs: from 9 s (24 atoms, 240 k-points, spin-polarised, light settings) to 98 s (48 atoms, 320 k-points, spin-polarised) on 16 vCPUs, summing to 16 min.", "r²SCAN relaxation, 4 runs: from 15 s (24 atoms, 180 k-points, 6 steps) to 1.7 min (48 atoms, 96 k-points, spin-polarised, 8 steps) on 16 vCPUs (Intel Xeon), summing to 3.2 min.", "r²SCAN single point with band energies (48 atoms, 320 k-points, bands at 135 k-points, spin-polarised): 2.7 min on 16 vCPUs (Intel Xeon).", "Together these used 5.9 vCPU-hours."]}}